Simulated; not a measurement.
{"reaction": "InCl2(O2CH) → InHCl2 + CO2", "what": "β-Hydride elimination from O2CH in dichloro(formato)indium, in the gas", "ligands": {"O2CH": "formato"}, "about": "Each species is calculated as one uncharged molecule in vacuum, in its lowest form found, whatever its form in a real solid, liquid or vapour. Molecules are chosen to fill series, and some have never been made.", "series": ["β-Hydride elimination from O2CH in MCl2(O2CH), in the gas", "β-Hydride elimination from X in InCl2X, in the gas"], "method": {"program": "The DFT code, in Gaussian basis sets, with all electrons and scalar relativity (X2C).", "structures": "Shapes, conformers and spins were searched with the learned potential OrbMol-v2. The lowest few of each spin were then relaxed in PBE0-D3(BJ), which also gave the harmonic vibrations. That used x2c-TZVPPall on C and H, and the energies' basis on other atoms.", "energies": "Single points on those structures, each with a search for lower electronic states, in x2c-TZVPPall (quadruple zeta from K on) with added diffuse functions, and with no counterpoise correction. Open shells are unrestricted, and so is a singlet where that lowers it. Each species has the spin that is lowest in ωB97M-V, which is the main method. ωB97M(2) is a double hybrid.", "CCSD(T)": "On restricted Hartree–Fock orbitals, in x2c-TZVPPall, plus MP2's change on going to x2c-QZVPPall with added diffuse functions. Hf to Hg instead have cc-pwCVTZ-PP and cc-pwCVQZ-PP, with core potentials. The valence is correlated, with any shells just under it, and the rest is frozen. It isn't extrapolated to a complete basis.", "thermal_terms": "An ideal gas at 1 bar, of rigid rotors with PBE0-D3(BJ)'s unscaled harmonic vibrations. The entropy of modes under about 100 cm⁻¹ is damped by Grimme's formula. Only one conformer counts, so entropies and free energies of floppy molecules are rough. All the methods share these terms, and the spin–orbit shift.", "charges_and_bond_orders": "Intrinsic charges and spin populations come from the DFT code's own form of intrinsic atomic orbitals, and bond orders are Wiberg–Mayer indices in similar orbitals.", "spin_orbit_coupling": "Its shift is that of self-consistent two-component PBE0, in a triple-zeta basis with spin–orbit core potentials on heavy atoms. A light degenerate radical has its first-order lowering instead, and a free F, Cl or Br atom has its hydride's shift plus that lowering (an atom's from the DFT code's built-in PBE atom)."}, "check_against_measurements": "This kind of step is unchecked, as the check had no such case. On 16 measured enthalpies of reductive elimination (of H2, CH4, SiH4 or a halogen, mostly from groups 13 and 14), ωB97M-V is off by a mean of 11 kJ/mol (3.7%), and passes the marks that were set beforehand.", "check_of_the_search": "Of 139 random reactions that were searched again, with 2.5 times the effort and other random starts, 0 of 263 species and 2 of 32 saddles came out over 4 kJ/mol lower. The largest fall in a barrier was 41 kJ/mol (13%). The reaction enthalpies moved by a mean of 0.1 kJ/mol (0.04%). That leaves out 1 whose repeat hadn't ended.", "products_less_reactants": {"enthalpy_at_298_K_kJ_per_mol": {"ωB97M-V": 69.5, "PBE0-D3(BJ)": 67.2, "r²SCAN-D4": 69.5, "ωB97M(2)": 70.9, "CCSD(T)": 72.0}, "agreement": "The 5 values agree on its sign. They span 5 kJ/mol, or 7% of ωB97M-V's.", "its_parts_kJ_per_mol": {"ωB97M-V electronic energy": 84.4, "spin–orbit shift": -0.3, "PBE0-D3(BJ) zero-point energy": -16.3, "heating to 298 K": 1.7}, "PBE0-D3(BJ)_entropy_at_298_K_J_per_mol_K": 152, "ωB97M-V_Gibbs_energy_at_1_bar_kJ_per_mol": {"298 K": 24, "500 K": -9, "700 K": -41}, "D3(BJ)_dispersion's_part_of_PBE0's_value_kJ_per_mol": 6.0}, "barrier": {"path": "One step, in the reactant's spin, in which a hydrogen moves from the ligand's β carbon to the centre, through a four-membered ring. No other mechanism was searched, and one may be faster.", "search": "It's the lowest found in 16 tries with the learned potential OrbMol-v2, refined in PBE0-D3(BJ). It was followed downhill to both sides in PBE0-D3(BJ) too.", "check_against_measurements": "This reaction counts as unchecked, as the check had too few cases like it. A check on 9 measured activation energies (of β-hydride elimination from alkyls of B, Al and Ga, and of the decay of SiH4, Si2H6 and GeH4) missed its marks, as only 5 gave a saddle in PBE0. With ωB97M-V added for such saddles, 9 of the same cases give one, and ωB97M-V is off by a mean of 10 kJ/mol (6.3%), and most on Si2H6, whose saddle lies under its products. Its changes between like molecules are 83% off, and too few are clear for a verdict.", "from_the_separate_reactants_to_the_saddle_without_tunnelling": {"enthalpy_at_298_K_kJ_per_mol": {"ωB97M-V": 161.7, "PBE0-D3(BJ)": 147.7, "r²SCAN-D4": 140.3, "ωB97M(2)": 163.8, "CCSD(T)": 165.0}, "agreement": "The 5 values agree on its sign. They span 25 kJ/mol, or 15% of ωB97M-V's.", "its_parts_kJ_per_mol": {"ωB97M-V electronic energy": 176.8, "spin–orbit shift": -0.1, "PBE0-D3(BJ) zero-point energy": -14.9, "heating to 298 K": -0.1}, "PBE0-D3(BJ)_entropy_at_298_K_J_per_mol_K": 7, "ωB97M-V_Gibbs_energy_at_1_bar_kJ_per_mol": {"298 K": 160, "500 K": 158, "700 K": 157}, "D3(BJ)_dispersion's_part_of_PBE0's_value_kJ_per_mol": -0.6}, "saddle_in_PBE0-D3(BJ)": {"imaginary_wavenumber_cm⁻¹": 563, "breaking": [{"bond": "C–H", "length_Å": 1.479, "order": 0.39}, {"bond": "In–O", "length_Å": 2.235, "order": 0.3}], "forming": [{"bond": "In–H", "length_Å": 1.883, "order": 0.41}], "moving_hydrogen's_intrinsic_charge_e": -0.13, "centre's_intrinsic_charge_e": 1.04, "atoms_Å": "In 0.000 0.000 0.000; Cl -0.885 1.921 -0.886; Cl 2.103 -0.826 -0.394; O -1.501 -1.653 -0.115; C -1.668 -1.617 1.103; O -2.230 -2.064 2.025; H -0.778 -0.556 1.622"}}, "rates": {"method": "Transition-state theory for this one path, with no tunnelling or recrossing. It's capped where the step or its reverse would outrun the collisions of hard spheres 5 Å across. It's the forward rate alone, in the high-pressure limit, so a small molecule at a reactor's pressure can be far slower, and a surface far faster. The rates aren't checked against measurements, and an error of 10 kJ/mol changes one 8-fold at 300 °C. The methods share their entropies, whose error can be tenfold too, and isn't in the spread.", "200 °C": {"log10_of_the_rate_per_s": {"ωB97M-V": -4.5, "PBE0-D3(BJ)": -2.9, "r²SCAN-D4": -2.1, "ωB97M(2)": -4.7, "CCSD(T)": -4.8}, "spread_across_methods_in_powers_of_ten": 2.7, "in_ωB97M-V": {"set_by": "the saddle", "ΔH_kJ_per_mol": 162, "log10_of_the_prefactor_of_exp(−ΔH/RT)_per_s": 13.4}}, "300 °C": {"log10_of_the_rate_per_s": {"ωB97M-V": -1.3, "PBE0-D3(BJ)": 0.0, "r²SCAN-D4": 0.7, "ωB97M(2)": -1.5, "CCSD(T)": -1.6}, "spread_across_methods_in_powers_of_ten": 2.3, "in_ωB97M-V": {"set_by": "the saddle", "ΔH_kJ_per_mol": 161, "log10_of_the_prefactor_of_exp(−ΔH/RT)_per_s": 13.4}}, "400 °C": {"log10_of_the_rate_per_s": {"ωB97M-V": 1.0, "PBE0-D3(BJ)": 2.1, "r²SCAN-D4": 2.6, "ωB97M(2)": 0.8, "CCSD(T)": 0.7}, "spread_across_methods_in_powers_of_ten": 1.9, "in_ωB97M-V": {"set_by": "the saddle", "ΔH_kJ_per_mol": 161, "log10_of_the_prefactor_of_exp(−ΔH/RT)_per_s": 13.5}}}, "species": [{"species": "InCl2(O2CH)", "name": "dichloro(formato)indium", "formula": "CHCl2InO2", "spin": "singlet", "starts_relaxed": {"by the learned potential": 24, "by DFT, until clearly higher": 3}, "in_PBE0-D3(BJ)": {"bonds_to_the_centre": [{"ligand": "Cl", "count": 2, "distances_Å": {"In–Cl": 2.296}, "bond_order": 0.93, "relaxed_force_constant_N_per_m": 231, "ligand's_intrinsic_charge_e": -0.35}, {"ligand": "O2CH", "count": 1, "binds": "by 2 of its 2 possible donor atoms", "distances_Å": {"In–O": [2.19, 2.191]}, "sum_of_those_bonds'_orders": 0.74, "ligand's_intrinsic_charge_e": -0.45}], "angles_degrees": {"Cl–In–Cl": [125], "Cl–In–O": [114], "O–In–O": [60]}, "centre's_charge_e": {"intrinsic": 1.15, "Bader": 1.75}, "dipole_moment_D": 2.2, "highest_filled_level_eV": -9.3, "orbital_gap_eV": 6.99, "zero_point_energy_kJ_per_mol": 68.8, "entropy_at_298_K_J_per_mol_K": 374, "strongest_harmonic_infrared_bands_[cm⁻¹,km/mol]": [[378, 70], [401, 92], [858, 41], [1410, 93], [1608, 292]], "atoms_Å": "In 0.000 0.000 0.000; Cl -1.389 1.471 -1.086; Cl 2.294 0.101 -0.029; O -0.789 -2.041 0.103; C -1.068 -1.856 1.316; O -0.823 -0.759 1.881; H -1.533 -2.664 1.889"}}, {"species": "InHCl2", "name": "dichlorohydridoindium", "formula": "HCl2In", "spin": "singlet", "starts_relaxed": {"by the learned potential": 16, "by DFT, until clearly higher": 3}, "in_PBE0-D3(BJ)": {"bonds_to_the_centre": [{"ligand": "H", "count": 1, "distances_Å": {"In–H": 1.695}, "bond_order": 0.89, "relaxed_force_constant_N_per_m": 211, "ligand's_intrinsic_charge_e": -0.16}, {"ligand": "Cl", "count": 2, "distances_Å": {"In–Cl": 2.314}, "bond_order": 0.92, "relaxed_force_constant_N_per_m": 215, "ligand's_intrinsic_charge_e": -0.38}], "angles_degrees": {"Cl–In–Cl": [112], "Cl–In–H": [124]}, "centre's_charge_e": {"intrinsic": 0.91, "Bader": 1.44}, "dipole_moment_D": 2.55, "highest_filled_level_eV": -8.94, "orbital_gap_eV": 6.95, "zero_point_energy_kJ_per_mol": 21.4, "entropy_at_298_K_J_per_mol_K": 312, "strongest_harmonic_infrared_bands_[cm⁻¹,km/mol]": [[360, 161], [378, 42], [465, 40], [1901, 87]], "atoms_Å": "In 0.000 0.000 0.000; H -1.133 -0.720 -1.036; Cl 2.252 -0.532 0.026; Cl -0.516 1.632 1.557"}}, {"species": "CO2", "name": "carbon dioxide", "formula": "CO2", "smiles": "O=C=O", "spin": "singlet"}], "run_times": ["search over shapes, conformers and spins, with the learned potential OrbMol-v2, 3 runs (3 to 7 atoms): 7 to 45 s each on 4 vCPUs (AMD EPYC).", "PBE0-D3(BJ) relaxations and vibrations, in the DFT code, 3 runs (3 to 7 atoms): 24 to 316 s each on 4 vCPUs (AMD EPYC).", "single points in four functionals, with PBE0's charges and bond orders, in the DFT code, 4 runs (3 to 7 atoms): 18 to 110 s each on 4 vCPUs (AMD EPYC).", "PBE0 single points without and with spin–orbit coupling, in the DFT code, 4 runs (3 to 7 atoms): 4 to 9 s each on 4 vCPUs (AMD EPYC).", "CCSD(T) in a triple-zeta basis, and MP2 in a quadruple-zeta one, in the DFT code, 2 runs (7 atoms): 31 to 35 s each on 16 vCPUs (AMD EPYC).", "CCSD(T) in a triple-zeta basis, and MP2 in a quadruple-zeta one, in the DFT code (4 atoms): 13 s on 8 vCPUs (AMD EPYC).", "CCSD(T) in a triple-zeta basis, and MP2 in a quadruple-zeta one, in the DFT code (3 atoms): 6 s on 4 vCPUs (AMD EPYC).", "search for the saddle point, with the learned potential OrbMol-v2 (7 atoms): 61 s on 4 vCPUs (AMD EPYC).", "PBE0-D3(BJ) saddle search and vibrations, in the DFT code (7 atoms): 587 s on 4 vCPUs (AMD EPYC)."]}